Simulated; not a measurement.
{"formula": "BaNd2PtO5", "space_group": "P4/mbm", "property": "surface energy and band edges", "of": {"face": "(0 0 1)", "terminations": ["half a plane of O, with Nd2O at 1.47 Å beneath it as cut", "half a plane of O, with BaPt at 1.50 Å beneath it as cut"]}, "method": {"name": "r²SCAN on a slab, with HSE06 for the band edges that are marked so", "program": "our DFT code", "known_error": "In our tests on ten faces, ionisation energies were on average 0.4 eV off in HSE06 and 0.8 in r²SCAN, and up to 1.1 and 1.7 too low (MgO), and seven faces' affinities 0.3 and 0.4 eV off on average, and up to 0.9 and 1.2; the surface energy is untested."}, "notes": ["The band edges are the crystal's own, and leave out the face's states in the gap, which either side may hold.", "The cut leaves half of one plane on each side, and a face that ends in a whole plane can have very different values.", "The cut breaks 13.0 Ba–O (2.97 to 3.02 Å), 13.0 Nd–O (2.32 to 2.59 Å) and 4.3 Pt–O (2.01 Å) bonds per nm², for the two new faces together.", "The slab's two sides differ, so its energy and stress are their means, and any pair of numbers is in the order of the terminations.", "The band edges leave out the 4f levels of Nd, which may really lie in the gap and set the ionisation energy or the affinity.", "The slab is bare and stoichiometric. A learned potential (PET-OMat) chose its cut and starting positions, from which r²SCAN relaxed it, with its middle held. A reconstruction may have been missed.", "The remaining notes are on the crystal's structure and ground state.", "Nd is calculated as trivalent, with its 4f electrons held in the core, so their moment and levels are left out. Its PAW file is pslibrary's, regenerated with an added f projector that was set by agreement with VASP.", "The gap in r²SCAN is usually too narrow, but the 4f levels that are left out, above all Pr's and Tb's, can really lie inside a wide gap, and make the real one narrower still.", "With spin–orbit coupling a gap in r²SCAN is usually too narrow, so it needn't be nearer the real one than the gap without.", "The ground state's values with spin–orbit coupling are our DFT code's without it, plus the changes that VASP finds in r²SCAN, since our DFT code can't add it with our PAW files that hold 4f electrons in the core."], "caution": "Some of these results are doubtful; see the notes after them.", "structure": {"cell": {"a": 6.781, "c": 5.937}, "sites": [["Ba", "2a", 0, 0, 0], ["Nd", "4h", 0.1732, 0.6732, 0.5], ["Pt", "2d", 0, 0.5, 0], ["O", "2b", 0, 0, 0.5], ["O", "8k", 0.3603, 0.8603, 0.2525]], "relaxed_in": "r²SCAN", "starting_structure": "a measured one from the Crystallography Open Database", "slab": {"atoms": 108, "thickness_A": 17.8, "surface_cell": {"a": 6.78, "b": 13.56, "gamma": 90.0}}}, "values": {"mean_surface_energy_J_per_m2": 1.53, "ionisation_energy_eV": [5.31, 4.61], "electron_affinity_eV": [2.48, 1.79], "ionisation_energy_hse06_eV": [6.08, 5.37], "electron_affinity_hse06_eV": [2.31, 1.6], "empty_surface_states_below_conduction_bottom_eV": 1.6, "mean_tensile_surface_stress_averaged_over_directions_N_per_m": -0.1, "outer_atoms_move_out_from_slab_middle_A": [{"O": -0.3}, {"O": 0.19}]}, "ground_state": {"method": "r²SCAN", "program": "our DFT code", "energy_above_hull_meV_per_atom": 0, "magnetic_order_without_4f_moments": "none"}, "notes_on_the_results": {"notes": ["Relaxing doubles the face's cell.", "It moves O atoms by up to 2.2 Å, so the values are of a face that has rearranged, and may no longer end as it was cut.", "The values leave out spin–orbit coupling, which takes the crystal's gap from 2.82 to 2.69 eV, and can move both band edges.", "The remaining notes are on the crystal's structure and ground state.", "The crystal's relaxation began in space group P-4b2 with 18 atoms in the primitive cell, and ended within 0.03 Å of the higher symmetry of space group P4/mbm.", "The ground state's band edges weren't searched for again with spin–orbit coupling, so its gap with that may be too wide."]}, "run_times": {"this_property": ["The learned potential PET-OMat, first guess at the structure, which DFT may not use (18 atoms): 11 s on 4 vCPUs (AMD EPYC).", "The learned potential PET-OMat, screening and relaxations of candidate slabs, 3 runs (at most 128 atoms): from 1.8 min (1 face) to 7.3 min (13 faces) on 16 vCPUs (AMD EPYC), summing to 11 min.", "Our DFT code, r²SCAN relaxation in a fixed cell, 8 runs (cell with vacuum): from 23 s (36 atoms, 9 k-points, 6 steps) to 1.7 min (108 atoms, 6 k-points, 7 steps) on 16 vCPUs (AMD EPYC), summing to 7.2 min.", "Our DFT code, r²SCAN single point, 9 runs (cell with vacuum): from 18 s (72 atoms, 2 k-points) to 82 s (108 atoms, 6 k-points) on 16 vCPUs (AMD EPYC), summing to 6.3 min.", "Our DFT code, r²SCAN single point, 8 runs: from 11 s (18 atoms, 48 k-points) to 48 s (54 atoms, 4 k-points, cell with vacuum) on 4 vCPUs (AMD EPYC), summing to 3.7 min.", "Our DFT code, r²SCAN single point with band energies, 4 runs (cell with vacuum): from 50 s (54 atoms, 25 k-points, bands at 22 k-points) to 2.5 min (108 atoms, 6 k-points, bands at 14 k-points) on 16 vCPUs (AMD EPYC), summing to 6.4 min.", "Our DFT code, r²SCAN single point with band energies, 2 runs (18 atoms, 36 k-points, bands at 1 k-point): 10 to 16 s each on 4 vCPUs (AMD EPYC).", "Our DFT code, HSE06 single point with band energies (18 atoms, 36 k-points, bands at 3 k-points): 1.9 min on 16 vCPUs (AMD EPYC).", "Our DFT code, HSE06 single point, 4 runs (cell with vacuum): from 6.0 min (36 atoms, 9 k-points) to 89 min (54 atoms, 4 k-points) on 16 vCPUs (AMD EPYC), summing to 2.3 h.", "Together these used 45 vCPU-hours.", "These runs were for 4 cuts of its faces together."]}}